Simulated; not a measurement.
{"formula": "Tl2UF8", "space_group": "I4/mmm", "property": "spin–orbit splittings at the band edges", "method": {"name": "r²SCAN with spin–orbit coupling", "program": "dft", "known_error": "In our tests on 11 semiconductors with no atom heavier than tellurium, r²SCAN's split-off energies were typically 5% under the measured ones (in Carrier and Wei, arXiv:cond-mat/0403409), while its gaps are usually too narrow, and its spin splittings have had only one test against measurement (Sakano et al., arXiv:1205.3005)."}, "notes": ["The bands, and so the gap, were made self-consistent with spin–orbit coupling, with no atom moved.", "The crystal has an inversion, which with time reversal keeps every level twofold, so no band's spins are split.", "Coordinates of k are in the reciprocal axes of the conventional cell.", "The remaining notes are on the crystal's structure and ground state.", "In our tests against measurement, r²SCAN bound uranium's fluorides and chlorides too strongly, by 0.06 to 0.24 eV per atom, and most at its highest valences.", "Where empty 5f levels set the gap, that in r²SCAN can be far narrower than a hybrid functional's, and we haven't tested it against measurement.", "With spin–orbit coupling a gap in r²SCAN is usually too narrow, so it needn't be nearer the real one than the gap without."], "structure": {"cell": {"a": 6.509, "c": 11.094}, "sites": [["Tl", "4d", 0, 0.5, 0.25], ["U", "2a", 0, 0, 0], ["F", "16m", 0.1885, 0.1885, 0.111]], "relaxed_in": "r²SCAN", "starting_structure": "a calculated one, made by putting other elements into a structure from the Materials Project or the Crystallography Open Database and relaxing it with the learned potential PET-OMat"}, "values": {"r²SCAN_gap_without_the_coupling_eV": 2.03, "r²SCAN_gap_with_the_coupling_eV": 1.79, "valence_top_at": "zone-boundary point k = (0.5, 0.5, 0)", "conduction_bottom_at": "zone-boundary point k = (0, 0, 1)", "valence_spin_splitting_meV": 0, "valence_spin_splitting_coefficient_α_eV_Å": 0, "conduction_spin_splitting_meV": 0, "conduction_spin_splitting_coefficient_α_eV_Å": 0}, "ground_state": {"method": "r²SCAN", "program": "dft", "energy_above_hull_meV_per_atom": 50, "magnetic_order": "none"}, "notes_on_the_results": {"notes": ["Without the coupling, the conduction edge at the zone-boundary point k = (0, 0, 1) has three levels within 52 meV. With it, the second pair of levels there lies 142 meV higher than the first, and the third 176 meV higher. The closest fit to one threefold level has a split-off energy of 153 meV. That doesn't count as a value, since they may be unrelated f levels of U.", "Without the coupling, the valence edge isn't a threefold level that lies clear of the other bands, so it gets no split-off energy."]}, "run_times": {"this_property": ["r²SCAN+SOC single point with band energies (11 atoms, 36 k-points, with a search for the band edges over many further k-points): 14 s on 16 vCPUs (Intel Xeon)."]}}